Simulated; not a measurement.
{"formula": "Li2CeAs2", "space_group": "P-3m1", "property": "effective masses", "method": {"name": "r²SCAN without spin–orbit coupling or phonons, as the bare bands' conductivity masses, averaged over each edge's carriers at 300 K", "program": "The DFT code and BoltzTraP2 26.3.1"}, "notes": ["A carrier's mass is the harmonic mean over directions.", "The distance to the next band is the least at one k-point, among the states within 0.1 eV of the edge.", "A density-of-states mass gives the effective density of states at 300 K, and can lie under the conductivity mass where a band isn't parabolic.", "Spin–orbit coupling splits a degenerate valence top, and can make the holes' density-of-states mass lighter.", "The remaining notes are on the crystal's structure and ground state.", "r²SCAN leaves the 4f electron of trivalent Ce at the Fermi level, which can make an insulator a metal. A partly filled 4f shell has several states in r²SCAN, and a calculation can end in one that is up to 0.1 eV per atom above the lowest."], "caution": "Some of these results are doubtful; see the notes after them.", "structure": {"cell": {"a": 4.263, "c": 6.844}, "sites": [["Li", "2d", "1/3", "2/3", 0.3775], ["Ce", "1a", 0, 0, 0], ["As", "2d", "1/3", "2/3", 0.768]], "relaxed_in": "r²SCAN", "starting_structure": "a calculated one from the Materials Project"}, "values": {"electron_mass_mₑ": 30, "electron_masses_by_direction_mₑ": {"in the ab plane": 28, "along c": 34}, "electron_density_of_states_mass_mₑ": 19, "effective_density_of_conduction_states_at_300_K_per_cm3": 2.2e+21, "conduction_bottom_at": "A", "distance_to_the_next_conduction_band_eV": 0.04, "hole_mass_mₑ": 1.5, "hole_masses_by_direction_mₑ": {"in the ab plane": 1.6, "along c": 1.5}, "hole_density_of_states_mass_mₑ": 5.9, "effective_density_of_valence_states_at_300_K_per_cm3": 3.6e+20, "valence_top_at": "Γ", "distance_to_the_next_valence_band_eV": 0.0}, "ground_state": {"method": "r²SCAN", "program": "dft", "energy_above_hull_meV_per_atom": 12, "magnetic_order": "none"}, "notes_on_the_results": {"notes": ["Two bands meet at the valence top, to within 5 meV.", "HSE06 puts the conduction bottom at H, so the electrons' masses may differ from these.", "The conduction band may be cerium's 4f, which r²SCAN misplaces.", "The remaining notes are on the crystal's structure and ground state.", "At its size, the gap in r²SCAN is typically 20 to 40% too narrow, by our tests, and can be under half the real one.", "Its Ce comes out tetravalent, with no moment, which is doubtful in a compound without N, O, F or Cl: in our tests Ce was trivalent in all 30 such compounds that had a gap and a measured structure, though most of their formulas ask for that. So the real crystal, if it exists, may have moments on Ce, and then a narrower gap or none, whatever the method's usual error."], "on_the_method": {"known_error": "We have no test on bands as narrow as its electrons', whose masses depend strongly on the functional, and whose real carriers often hop as small polarons."}}, "run_times": {"this_property": ["r²SCAN single point with band energies, 7 runs (5 atoms, 243 k-points): from 5 s (bands at 69 k-points) to 18 s (bands at 257 k-points) on 4 vCPUs (Intel Xeon), summing to 84 s.", "BoltzTraP2, band interpolation and Boltzmann transport (5 atoms, 10 bands, 635 irreducible k-points): 80 s on 4 vCPUs (AMD EPYC).", "Together these used 11 vCPU-minutes."]}}